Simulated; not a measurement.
{"film": "amorphous Ga–Zn oxide (Ga:Zn = 1:2)", "defect": "an oxygen vacancy", "method": "Plane-wave PAW DFT in VASP 6.6.1, with the potentials In_d, Ga_d_GW, Zn, O and H, at 450 eV, in a periodic amorphous cell of about 72 metal atoms, made self-consistent at the one k-point (¼, ¼, ¼). Each run begins with a rough one in PBEsol, which in a charged cell gives a BRMIX warning, as it starts from neutral atoms. Every run is a single point at a structure that r²SCAN relaxed in our DFT code, in a cell that a learned potential had quenched. A defect's structure is a minimum from a search about one site. It needn't be the lowest there, nor its charge the stable one. The cell has one defect for about 100 O, and a uniform background cancels any charge. Its O are matched to the perfect film's by the least movement, which also names any vacant site, and a distance from the defect is from the nearest of that site and its H. r²SCAN and LAK are meta-GGAs, and HSE06 is a screened hybrid. A shift is a core electron's binding energy, as XPS sees it, less its element's mean in the perfect cell. An initial-state shift has no hole, and is that of the depth of r²SCAN's 1s level, for the metals too. A shift with the hole comes from the cost in total energy of taking an electron from one atom's O 1s, In 3d, Ga 2p or Zn 2p shell and out of the cell, while the valence electrons relax, without spin, and the atoms and the other core electrons are held. That cost less the 1s level's depth is set against its mean over eight O, or two atoms of that metal, drawn at random from the perfect cell, and the difference is added to the initial-state shift. A defect's cell is aligned with the perfect one on the levels of the half of the atoms that lie furthest from the defect. The atoms described are any hydroxyl's O, the nearest metal to any H on metal and, where electrons are trapped, the nearby metal or pair of metals whose spheres gain most s electrons in r²SCAN. Beside an H, those must also match the metals that hold the electrons in our DFT code. If that leaves no O or no metal, the most changed one is added, which is that within 4 Å whose 1s level the defect moves most, up or down. In, Ga and Zn count as bonded to O within 2.65, 2.35 and 2.5 Å, and to H within 2.45, 2.2 and 2.25, and H to O within 1.3.", "film's_making": "The film is modelled by 7 cubic, periodic and stoichiometric cells of 156 atoms, with no surface and no hydrogen of their own. A learned potential cooled each from a melt, at 30 K/ps from 1,900 to 700 K, at no pressure. Most compositions were cooled more slowly, but those like this one then tend to crystallise. 1 more of this film's cells was dropped for beginning to crystallise. r²SCAN relaxed the cells to zero pressure, though a cube keeps a shear stress of about 1 GPa, and aged them: it put a vacancy (neutral, and +2) or a proton at each O, or a hydride beside each metal atom, relaxed, undid that and relaxed again, and kept any form that was over 0.04 eV lower with no O–O or metal–metal bond. A wider search can still find lower ones. A sputtered or ALD film isn't made so, and its structure may differ.", "known_errors": "An initial-state shift can have the wrong sign beside a defect: in our first 450 or so defects, r²SCAN's hole added 0.4 to 1.0 eV at a hydroxyl, and took 0.3 to 1.0 eV from a metal with trapped electrons, 0.2 ± 0.1 from a hydride's metal and 0.1 ± 0.2 from an O beside a vacancy. Beside a charged defect that was alone, with no free carriers, the shifts would be roughly 0.2 eV higher for each positive charge and lower for each negative one, which can be 100% of them, and that isn't added. The few drawn atoms leave the zero of the shifts with a hole unsure by about 0.04 eV, or 8% of a shift of 0.5 eV. In five defects' cells, a cutoff of 600 eV or four k-points moved r²SCAN's shifts by at most 0.01 eV, or 2% of their mean size. Between gases, such shifts were within about 5% of those of PySCF with all electrons, though each metal had only two or three gases. No larger cell was tried, and no second code has repeated a film.", "lab_check": "Against hydroxyls' measured O 1s shifts in eight crystalline hydroxides and oxyhydroxides, r²SCAN's were 14% (0.16 eV) off on average, mostly too small, which passes our bar of 25%. LAK's and HSE06's were 12% off. In amorphous InGaZnO₄, ZnGa₂O₄ and ZnAl₂O₄, seven separations of O 1s from a metal's line, less the same in that metal's own oxide, were 92% (0.23 eV) off in r²SCAN, which misses that bar, though the sources themselves scatter by 0.1 to 0.3 eV. The shifts of metal–metal bonds in GaSe and InSe had the right sign and were 33% too small, but are too few for a test. No shift at a vacancy or a hydride was checked.", "series": "XPS shifts: oxygen vacancies in amorphous Ga–Zn oxide (Ga:Zn = 1:2)", "cell": {"name": "cell 2, site 95", "atoms_with_no_defect": "Ga24 Zn48 O84", "side_Å": 12.45, "film's_density_g/cm³": 5.14}, "charge": "+2", "metals_about_the_vacant_site_in_the_perfect_film": "GaZn2", "atoms_within_4_Å_of_the_defect_or_described_below,_by_their_numbers_in_this_cell,_xyz_in_Å": "the vacant site: 0.00 0.00 0.00; Zn 69: -0.45 -2.21 -1.05; Zn 43: 1.13 2.14 -0.74; O 95: 0.17 -1.15 -2.53; O 153: 2.09 1.73 0.86; Ga 3: 2.28 0.16 1.71; O 148: -0.59 -1.94 2.06; O 89: -1.17 1.99 2.05; Ga 21: 1.36 0.27 -2.79; O 128: 0.45 1.84 -2.57; O 83: 2.36 -1.61 1.45; O 72: -2.28 -2.37 -0.72; O 124: 2.80 0.90 -1.73; O 73: 1.13 0.50 3.20; Ga 11: -1.70 2.93 0.59; O 131: -0.19 3.46 -0.30; O 92: -3.01 1.87 -0.15; O 147: 2.62 -1.93 -1.45; O 112: 0.45 -3.68 -0.03; O 97: -2.80 0.14 -2.57; Zn 40: 2.42 -2.99 0.09; Zn 56: -2.36 -1.52 2.65; Ga 10: 0.20 2.10 3.24; Zn 30: 0.14 -1.21 3.72", "about_this_form": ["The film doesn't go back once this defect is undone, so its changes include a lasting rearrangement."], "atoms": [{"line": "O 1s of atom 73", "is": "the most changed O within 4 Å", "neighbours_(and_how_many_O_each_metal_has)": "Ga at 1.86 Å (4 O), Ga at 1.91 Å (4 O), Zn at 2.05 Å (4 O), Zn at 2.05 Å (4 O)", "from_the_defect_Å": 3.43, "in_the_perfect_film": "Ga at 1.83 Å (4 O), Ga at 1.84 Å (4 O), Zn at 1.97 Å (4 O)", "moved_from_there_Å": 0.41, "initial-state_shift_in_r²SCAN_eV": 0.53, "of_which_the_change_from_the_perfect_film_eV": 0.58, "shift_with_the_hole_eV": {"r²SCAN": 0.7, "LAK": 0.69, "HSE06": 0.74}}, {"line": "Zn 2p of atom 43", "is": "the most changed metal within 4 Å", "neighbours": "O at 1.91, 1.92, 1.98 and 2.31 Å; nearest metal Ga at 2.78 Å", "from_the_defect_Å": 2.52, "in_the_perfect_film": "O at 1.95, 1.97, 1.98, 2.11 and 2.38 Å; nearest metal Ga at 2.68 Å", "moved_from_there_Å": 0.63, "initial-state_shift_in_r²SCAN_eV": 0.66, "of_which_the_change_from_the_perfect_film_eV": 0.86, "shift_with_the_hole_eV": {"r²SCAN": 0.54, "LAK": 0.53, "HSE06": 0.59}}], "other_atoms_within_4_Å": {"columns": "the atom (and its neighbours), its distance from the defect in Å, its initial-state shift in r²SCAN, and the change in that from the perfect film, in eV", "rows": ["Zn 69 (3 O, was 4 O) 2.49 0.76 0.70", "O 95 (GaZn3) 2.78 0.55 0.30", "O 153 (GaZn2, was GaZn3) 2.85 0.26 0.25", "Ga 3 (4 O) 2.86 0.36 0.62", "O 148 (GaZn2) 2.89 -0.24 -0.19", "O 89 (Ga2Zn) 3.09 -0.19 0.03", "Ga 21 (4 O) 3.12 0.08 0.05", "O 128 (GaZn2) 3.19 -0.20 0.19", "O 83 (GaZn2) 3.21 -0.19 0.25", "O 72 (GaZn2) 3.36 -0.07 0.02", "O 124 (Ga2Zn2) 3.41 0.21 -0.08", "Ga 11 (4 O) 3.44 -0.15 -0.20", "O 131 (GaZn2, was GaZn3) 3.48 -0.16 -0.34", "O 92 (Ga2Zn) 3.55 0.10 -0.12", "O 147 (GaZn2) 3.56 -0.31 0.14", "O 112 (Ga2Zn2) 3.71 1.01 0.14", "O 97 (Ga2Zn) 3.80 0.29 -0.09", "Zn 40 (4 O) 3.84 -0.11 0.12", "Zn 56 (4 O) 3.86 -0.15 -0.20", "Ga 10 (4 O) 3.87 0.15 -0.04", "Zn 30 (4 O) 3.91 0.07 0.24"]}, "initial-state_shifts_in_r²SCAN_of_the_cell's_83_O": {"mean_change_from_the_perfect_film_of_the_14_within_4_Å_eV": 0.08, "greatest_eV": {"here": 1.01, "at_the_same_sites_in_the_perfect_film": 0.9}, "number_over_+0.8_eV": {"here": 3, "at_the_same_sites_in_the_perfect_film": 3}}, "rough_addition_to_the_shifts_beside_the_defect_if_it_were_alone,_with_no_background_or_free_carriers,_as_a_point_charge_in_the_film's_calculated_static_permittivity_eV": 0.51, "mean_seconds_for_one_hole_on_16_vCPUs,_with_the_last_two_starting_from_r²SCAN's_orbitals": {"the start in PBEsol": 157, "r²SCAN": 190, "LAK": 192, "HSE06": 1894}, "run_times": ["r²SCAN ground state, with core levels and field gradients, in VASP, 2 runs (155 to 156 atoms): 469 to 499 s each on 16 vCPUs (Intel Xeon).", "single points with a core hole in r²SCAN, then LAK, then HSE06, in VASP, 2 runs (155 atoms): 2,034 to 2,832 s each on 16 vCPUs (AMD EPYC, Intel Xeon).", "LAK ground state, with core levels and field gradients, in VASP (155 atoms): 544 s on 16 vCPUs (AMD EPYC).", "HSE06 ground state, with core levels and field gradients, in VASP (155 atoms): 2,028 s on 16 vCPUs (Intel Xeon)."]}